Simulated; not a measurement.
{"formula": "ScAu2Sn", "space_group": "Cmcm", "property": "Mössbauer parameters", "of": {"nucleus": "119Sn"}, "method": {"name": "r²SCAN", "program": "dft", "known_error": "In our tests its isomer shifts missed 27 measured ones by 0.12 mm/s on average, and its splittings were typically a quarter off, and too large for tin(II)."}, "notes": ["The parameters are for atoms at rest. Velocities are for the γ ray of 23.87 keV. The splitting has the sign of eQVzz, for the excited level's tabulated quadrupole moment Q of −132 mb (Stone, IAEA, INDC(NDS)-0833, 2021).", "The isomer shift is against CaSnO₃ or SnO₂, from the density at the nucleus by a straight line that is fitted to the measured shifts of 27 sites. How well it ranks similar crystals hasn't been tested.", "Spin–orbit coupling is left out, which can move the gradients at and beside Au and Sn. In our tests it moved some heavy elements' by next to nothing, and Bi's in Bi₂Se₃ by over half."], "values": {"sites": {"Sn": {"isomer_shift_mm_per_s": 2.02, "quadrupole_splitting_mm_per_s": 1.0, "Vzz_1e21_V_per_m2": -11.2, "asymmetry": 0.68, "Vzz_axis": "along b"}}}, "structure": {"cell": {"a": 3.615, "b": 12.615, "c": 7.16}, "sites": [["Sc", "4c", 0, 0.0328, 0.25], ["Au", "8f", 0, 0.3912, 0.0414], ["Sn", "4c", 0, 0.76, 0.25]], "relaxed_in": "r²SCAN", "starting_structure": "a calculated one from the Alexandria database"}, "ground_state": {"method": "r²SCAN", "program": "dft", "energy_above_hull_meV_per_atom": 84, "magnetic_order": "none"}, "notes_on_the_results": {"notes": ["By Löwdin's projections, Sn's valence shell holds 1.64 s and 3.04 p electrons, of which the p orbital along the axis of Vzz holds 1.15 electrons, and the two across it 0.95 each on average. These counts move charge from anions to cations, so they compare only between sites with like neighbours, and to about 0.03 electron. In our tests such counts followed large changes of a gradient, but not always those of about 10%. In a few test crystals an s electron was worth about +3.6 mm/s of shift, and a p electron −0.4."]}, "run_times": {"this_property": ["r²SCAN single point with electric field gradients, 2 runs (8 atoms): 12 s (1,260 k-points) and 19 s (2,700 k-points) on 16 vCPUs (Intel Xeon).", "r²SCAN single point (8 atoms, 540 k-points): 19 s on 4 vCPUs (AMD EPYC).", "Together these used 9.5 vCPU-minutes."]}}